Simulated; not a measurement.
{"formula": "CsNaTe", "space_group": "P4/nmm", "property": "refractive index and optical absorption", "method": {"name": "r²SCAN+rVV10 by independent particles, moved to HSE06's gap, without excitons, local fields, phonons or spin–orbit coupling", "program": "dft", "known_error": "In our tests on 54 crystals with direct gaps over 1.2 eV, it missed the refractive index measured below the gap by 3% on average, while Abbe numbers were about a quarter too high, and absorption near the edge was often only half the measured."}, "notes": ["If p, d or f levels of Te form a band edge, spin–orbit coupling mixes them, which can shrink the spread between polarisations.", "The onsets share the error of HSE06's gap. In our tests on 150 semiconductors to which it gave 1 to 4 eV, HSE06 missed the measured gap by 0.3 eV on average, and was up to about 1 eV too narrow in ionic ones.", "The remaining notes are on the crystal's structure and ground state.", "The gap in r²SCAN+rVV10 is typically 20 to 30% too narrow, by our tests.", "With spin–orbit coupling a gap in r²SCAN+rVV10 is usually too narrow, so it needn't be nearer the real one than the gap without."], "caution": "Some of these results are doubtful; see the notes after them.", "values": {"refractive_index_at_long_wavelengths": 2.06, "electronic_permittivity": 4.23, "refractive_index_at_589_nm": 2.19, "refractive_index_at_589_nm_by_polarisation": {"across c": 2.19, "along c": 2.2}, "birefringence_at_long_wavelengths": 0.012, "birefringence_at_589_nm": 0.011, "abbe_number": 9.9, "onset_of_direct_absorption_at_1_per_μm_eV": 3.03, "onset_above_band_gap_eV": 0.13, "onset_of_direct_absorption_at_10_per_μm_eV": 3.6, "direct_absorption_at_589_nm_per_μm": 0, "efficiency_of_an_ideal_solar_cell_0.5_μm_thick_by_direct_absorption_percent": 4.0}, "structure": {"origin_choice": 2, "cell": {"a": 5.278, "c": 8.508}, "sites": [["Cs", "2c", 0.25, 0.25, 0.3449], ["Na", "2a", 0.75, 0.25, 0], ["Te", "2c", 0.25, 0.25, 0.7998]], "relaxed_in": "r²SCAN+rVV10", "starting_structure": "a calculated one from the Materials Project"}, "ground_state": {"method": "r²SCAN+rVV10", "program": "dft", "energy_above_hull_meV_per_atom": 0, "magnetic_order": "none"}, "notes_on_the_results": {"notes": ["Every transition is moved up by 0.30 eV, which makes the least direct gap 2.99 eV, as in HSE06. The band gap in HSE06 is 2.90 eV, and without phonons nothing is absorbed between the two.", "The transition across r²SCAN+rVV10's least direct gap, at Γ, is allowed: its Kane energy 2|p|²/m is 4.82 eV, as a mean over polarisations (7.2 across c and 0.00 along c). That is summed over the 2 transitions within about 0.03 eV of the lowest.", "Some polarisation reaches 1 per μm at 3.01 eV, and at 3.18 eV all of them do, a spread of 0.17 eV. By axis, it is first reached at 3.01 eV across c and 3.18 eV along c.", "Up to 10 eV, the mean ε₂, smoothed, has peaks of 6.7 at 4.4 eV and 8.6 at 5.3 eV.", "Sunlight (AM1.5G) offers 2.5 mA/cm² above the band gap of 2.90 eV, of which a film 500 nm thick on a mirror, with no reflection at its front, absorbs 1.7 by direct transitions. With only the radiative loss of a perfect absorber with that gap, a film's efficiency would be 4.0%.", "Spin–orbit coupling, which is left out, narrows the least direct gap by 0.26 eV, and may move the onsets by as much. The Abbe number would be lower, with the edge so near to blue light.", "The remaining notes are on the crystal's structure and ground state.", "Learned potentials relaxed some other structures of this formula and put them higher, and DFT didn't calculate them, so one may still be lower."]}, "run_times": {"this_property": ["HSE06 single point with band energies (6 atoms, 75 k-points, bands at 4 k-points): 17 s on 16 vCPUs (AMD EPYC).", "r²SCAN+rVV10 single point with independent-particle optics, 2 runs (6 atoms, 64 k-points): 16 s (1 k-point for the optics, 17 empty bands) and 64 s (41 empty bands) on 4 vCPUs (AMD EPYC).", "Together these used 9.9 vCPU-minutes."]}}